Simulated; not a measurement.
{"formula": "BaO2", "space_group": "I4/mmm", "property": "point defect", "of": {"defect": "F on O's site"}, "method": {"name": "HSE06 supercell at one k-point, with the atoms held where r²SCAN left them after a search in PBEsol, and corrected for its size", "program": "VASP 6.6.1, with our DFT code for the band gap and the permittivities, and pydefect 0.10.1 for the correction", "known_error": "Twenty donors' levels were 0.13 eV from measured ones on average, but the eight deeper than 0.1 eV were 0.3 off and the worst 1.2; it binds localised holes less deeply than our study in r²SCAN, by up to 2 eV in the widest gaps."}, "notes": ["Charges from +1 to −1 were calculated, in a supercell of 48 atoms whose images lie 10.3 Å apart. There, at one mean-value k-point, away from Γ, VASP relaxed eight defect structures with PBEsol, and then, with r²SCAN, the best at each charge that the defect held. A relaxation stops, often at its first step in the second functional, once it is predicted to gain under 4 meV more in the first or 8 meV in the second, and that gain is counted. One that runs out of steps may have up to 50 meV left. The size correction (after Kumagai and Oba) uses a static permittivity of 13.0 to 14.5 by axis.", "Only the nearest neighbours are listed, so longer bonds may be left out.", "The remaining notes are on the crystal's structure and ground state.", "The gap in r²SCAN is typically 20 to 30% too narrow, by our tests."], "caution": "Some of these results are doubtful; see the notes after them.", "structure": {"cell": {"a": 3.81, "c": 6.858}, "sites": [["Ba", "2a", 0, 0, 0], ["O", "4e", 0, 0, 0.3921]], "relaxed_in": "r²SCAN", "starting_structure": "a measured one from the Crystallography Open Database"}, "values": {"host_band_gap_eV": 3.82, "stable_charges": [0, -1], "further_charges_may_be_stable": true, "transition_levels": [{"charges": "0/-1", "above_valence_band_eV": 0.84, "below_conduction_band_eV": 2.98}]}, "ground_state": {"method": "r²SCAN", "program": "our DFT code", "energy_above_hull_meV_per_atom": 0, "magnetic_order": "none"}, "notes_on_the_results": {"notes": ["VASP then ran HSE06 on two of the defect's structures and on the perfect cell, with the atoms held. Those are the states that were stable in r²SCAN or might become so, and the hybrid hasn't tested any other charge. The valence-band top is the perfect cell's highest level, moved by r²SCAN's step from its k-point to the true top, and the gap of 3.8 eV is HSE06's by our DFT code.", "As the Fermi level rises through the gap, the defect's charge goes from 0 to −1. (0/−1) lies 0.84 eV above the valence-band top and 2.98 eV below the conduction-band bottom. No positive state was found to be stable in the gap (but no starting structure put a second hole into the first one's distortion).", "Counting from the valence-band top, the study from r²SCAN's energies, in the same gap, has (0/−1) at 1.43 eV. That study's energy at a charge of 0 isn't plain r²SCAN's, whose self-interaction tends to spread a carrier. The trapped hole's energy is taken from its orbital, as calculated in the same structure without that carrier.", "At a charge of 0, with one unpaired electron and 91% of the atoms' spin on two O, it has 4 O at 2.46 to 2.89 Å and 4 Ba at 2.47 to 2.76 Å, where O had 1 O at 1.48 Å and 1 Ba at 2.79 Å, and lies 1.8 Å off the site. At a charge of −1, it has 4 Ba at 2.47 to 2.72 Å and 4 O at 2.60 to 2.83 Å, where O had 1 O at 1.48 Å, and lies 1.8 Å off the site.", "At a charge of 0, HSE06 leaves a force of 1.0 eV/Å, net of any in the perfect cell, on an atom, so that state might gain up to some tenths of an eV by relaxing. With self-interaction taken out, the study in r²SCAN traps a hole 1.43 eV from the valence-band top, at a charge of 0. Methods can differ by half an eV or more on such a carrier, even on one structure.", "HSE06 often makes so wide a gap too narrow, by a few tenths of an eV or, in the widest, by over 2 eV, so levels may lie further from one edge or both than is given, and one just inside the true gap may be missed.", "The remaining notes are on the crystal's structure and ground state.", "Learned potentials relaxed some other structures of this formula and put them higher, and DFT didn't calculate them, so one may still be lower."]}, "run_times": {"this_property": ["Our DFT code, r²SCAN single point (3 atoms, 200 k-points): 3 s on 4 vCPUs (Intel Xeon).", "Our DFT code, HSE06 single point with band energies (3 atoms, 6×6×6 k-mesh, bands at 1 k-point): 5 s on 16 vCPUs (AMD EPYC).", "Our DFT code, r²SCAN single point with band energies (3 atoms, 432 k-points, bands at 4 k-points): 2 s on 4 vCPUs (AMD EPYC).", "Our DFT code, r²SCAN DFPT Γ-point phonons, permittivity and Born charges with their ground state (3 atoms, 7×7×7 k-mesh, 7×7×7 k-mesh for the density and further k-points of its own for the field's response): 7 s on 4 vCPUs (AMD EPYC).", "pydefect, finite-size charge corrections, 20 runs: 2 to 3 s each on 4 vCPUs, summing to 50 s.", "Its runs, timed or not, include those on the perfect crystal, and the semilocal search for the defect's structures."]}}